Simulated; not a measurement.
{"formula": "La5In2Sn2", "space_group": "Cmce", "property": "Bader charges", "method": {"name": "r²SCAN, with Bader's analysis of the density", "program": "our DFT code", "known_error": "In our tests on over 100 crystals, our DFT code's and VASP's mean charges of an element differed by 0.01 e in the median, and by about 0.3 e at most, in perchlorates, where our DFT code's match a calculation with all the electrons."}, "notes": ["Sites are numbered by element in the order of the structure's list, and are given only where an element's atoms differ by 0.05 e or more.", "A Bader charge is not an oxidation state: in a salt it's usually smaller, and in an alloy it also counts how the atoms share the space.", "Our own script averages the atoms' charges, and gives any maximum of the density on a bond between two like atoms of a non-metal or metalloid to those atoms.", "Electrons between the atoms, as in an electride, count as an atom's unless the density has a maximum there.", "The values leave out spin–orbit coupling.", "The remaining notes are on the crystal's structure and ground state.", "r²SCAN can give a metal moments that are too large, or that the real one lacks, and can choose the wrong order."], "values": {"mean_charges_e": {"La": 1.28, "In": -1.58, "Sn": -1.62}, "charges_of_unlike_sites_e": {"La1": 1.21, "La2": 1.3}, "mean_basin_volumes_Å3": {"La": 27.3, "In": 44.3, "Sn": 39.8}}, "structure": {"cell": {"a": 16.663, "b": 8.536, "c": 8.574}, "sites": [["La", "4a", 0, 0, 0], ["La", "16g", 0.137, 0.1816, 0.3259], ["In", "8d", 0.2096, 0, 0], ["Sn", "8f", 0, 0.1213, 0.6243]], "relaxed_in": "r²SCAN", "starting_structure": "a calculated one from the Alexandria database"}, "ground_state": {"method": "r²SCAN", "program": "our DFT code", "energy_above_hull_meV_per_atom": 73, "magnetic_order": "ferromagnetic"}, "run_times": {"this_property": ["Our DFT code, r²SCAN single point with Bader charges (18 atoms, 144 k-points, spin-polarised): 99 s on 16 vCPUs (AMD EPYC)."]}}